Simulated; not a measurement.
{"formula": "C16H10BrNO3", "space_group": "P-1", "property": "spin–orbit splittings at the band edges", "method": {"name": "r²SCAN with spin–orbit coupling", "program": "dft", "known_error": "In our tests on 11 semiconductors with no atom heavier than tellurium, r²SCAN's split-off energies were typically 5% under the measured ones (in Carrier and Wei, arXiv:cond-mat/0403409), while its gaps are usually too narrow, and its spin splittings have had only one test against measurement (Sakano et al., arXiv:1205.3005)."}, "notes": ["The bands, and so the gap, were made self-consistent with spin–orbit coupling, with no atom moved.", "The crystal has an inversion, which with time reversal keeps every level twofold, so no band's spins are split.", "Coordinates of k are in the reciprocal axes of the conventional cell.", "The remaining notes are on the crystal's structure and ground state.", "In a crystal of molecules, the gap in r²SCAN+rVV10 was typically 35 to 45% narrower than by G₀W₀ in our tests."], "structure": {"cell": {"a": 5.63, "b": 7.844, "c": 14.448, "alpha": 96.38, "beta": 99.61, "gamma": 91.53}, "sites": [["C", "2i", 0.0197, 0.2472, 0.4124], ["C", "2i", 0.0312, 0.127, 0.8669], ["C", "2i", 0.0678, 0.3472, 0.2368], ["C", "2i", 0.0822, 0.4016, 0.1446], ["C", "2i", 0.0858, 0.2643, 0.701], ["C", "2i", 0.1232, 0.8285, 0.2932], ["C", "2i", 0.1243, 0.6497, 0.9272], ["C", "2i", 0.1417, 0.7401, 0.7501], ["C", "2i", 0.1517, 0.8984, 0.2115], ["C", "2i", 0.1677, 0.7905, 0.6627], ["C", "2i", 0.2316, 0.3346, 0.4012], ["C", "2i", 0.2418, 0.2229, 0.8629], ["C", "2i", 0.2548, 0.3834, 0.3143], ["C", "2i", 0.2679, 0.2892, 0.779], ["C", "2i", 0.3184, 0.7355, 0.9077], ["C", "2i", 0.4565, 0.2014, 0.0244], ["H", "2i", 0.0018, 0.2063, 0.4802], ["H", "2i", 0.0074, 0.0725, 0.9301], ["H", "2i", 0.1065, 0.3189, 0.637], ["H", "2i", 0.122, 0.6171, 0.9979], ["H", "2i", 0.3132, 0.973, 0.2069], ["H", "2i", 0.3315, 0.8598, 0.6555], ["H", "2i", 0.3776, 0.3621, 0.4607], ["H", "2i", 0.4166, 0.4513, 0.3038], ["H", "2i", 0.4322, 0.3625, 0.7765], ["H", "2i", 0.4378, 0.6554, 0.0733], ["O", "2i", 0.2589, 0.4863, 0.1298], ["O", "2i", 0.3128, 0.1024, 0.0482], ["O", "2i", 0.3318, 0.7799, 0.8216], ["N", "2i", 0.4318, 0.2618, 0.939], ["Br", "2i", 0.3718, 0.8623, 0.4014]], "relaxed_in": "r²SCAN+rVV10", "starting_structure": "a measured one from the Crystallography Open Database"}, "values": {"r²SCAN_gap_without_the_coupling_eV": 2.04, "r²SCAN_gap_with_the_coupling_eV": 2.04, "valence_top_at": "zone-boundary point k = (0, 0.5, −0.5)", "conduction_bottom_at": "zone-boundary point k = (0.5, 0, 0)", "valence_spin_splitting_meV": 0, "valence_spin_splitting_coefficient_α_eV_Å": 0, "conduction_spin_splitting_meV": 0, "conduction_spin_splitting_coefficient_α_eV_Å": 0}, "ground_state": {"method": "r²SCAN+rVV10", "program": "dft", "energy_above_hull_meV_per_atom": 275, "magnetic_order": "none"}, "notes_on_the_results": {"notes": ["Without the coupling, neither edge is a threefold level that lies clear of the other bands, so no split-off energy is given."]}, "run_times": {"this_property": ["r²SCAN single point, 2 runs (62 atoms): 11 s (18 k-points) and 50 s (80 k-points) on 16 vCPUs (Intel Xeon).", "r²SCAN single point with band energies, 2 runs (62 atoms, 18 k-points): 13 s (bands at 14 k-points) and 16 s (bands at 53 k-points) on 16 vCPUs.", "r²SCAN+SOC single point with band energies (62 atoms, 18 k-points, with a search for the band edges over many further k-points): 22 s on 16 vCPUs (AMD EPYC).", "Together these used 30 vCPU-minutes."]}}